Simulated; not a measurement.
{"formula": "AuIn8Sn2", "space_group": "C2/m", "property": "orbital make-up of the electronic states", "method": {"name": "r²SCAN, with Löwdin's projections of the states", "program": "our DFT code", "known_error": "In our tests on 61 crystals, our DFT code and VASP agreed within 0.05 eV on a centre and 1 point on a share nine times in ten, but another choice of orbitals often changes a share by 10 to 60% of itself, and typically moves a centre by 0.1 eV, or by 0.3 for an early metal's d and 0.7 for a metal's p."}, "notes": ["Our DFT code projects the states on free atoms' orbitals, made orthogonal by Löwdin's method, and our own script averages over energy, so counts and shares are approximate.", "A shell's centre is the mean energy of the middle 80% of its filled states, over all its element's atoms, and its marks are the means around their 10% and 90% points. Its count includes its share of the bonds, so a formally empty shell has one too.", "Energies are from the Fermi level, and states are counted down to −12 eV, or −17 for In 5s, In 5p, Sn 5s and Sn 5p. A shell may have gaps between its marks, so its centre is a mean and needn't be a level. Weight in a distant band can pull a mark far out, and the centre too.", "Densities of states are of both spins, and are converged to about 5%, except beside narrow peaks and in dips. Those at the Fermi level are averaged over about 0.1 eV, so beside a steep edge they take in its tail.", "The rest of the states lies in shells that aren't named, such as most elements' outer s, or in no orbital, as between the atoms. Most metals' empty p shells aren't projected on, so their neighbours' counts and shares take in part of that weight.", "These states are calculated without spin–orbit coupling, which would split Au 5d, In 5p and Sn 5p.", "The remaining notes are on the crystal's structure and ground state.", "r²SCAN puts grey tin, the reference for Sn, about 0.1 eV per atom too far below white tin, the metal (against the real difference in Mehl et al., arXiv:2010.07168). So a metal's formation energy can be about 0.1 eV too high for each Sn atom, as our fit to measured intermetallics also finds, with a wide scatter. That changes its energy above the hull only where elemental Sn is a competing phase."], "structure": {"cell": {"a": 17.361, "b": 5.166, "c": 6.716, "beta": 104.67}, "sites": [["Au", "2a", 0, 0, 0], ["In", "4i", 0.1137, 0, 0.7655], ["In", "4i", 0.1565, 0, 0.2863], ["In", "4i", 0.2969, 0, 0.9378], ["In", "4i", 0.5038, 0, 0.7712], ["Sn", "4i", 0.3462, 0, 0.4509]], "relaxed_in": "r²SCAN", "starting_structure": "a calculated one from the Alexandria database"}, "values": {"filled_shells": {"Au 5d": {"electrons_per_atom": 9.6, "centre_eV": -4.95, "lower_mark_eV": -5.9, "upper_mark_eV": -3.7}, "In 5s": {"electrons_per_atom": 1.3, "centre_eV": -4.71, "lower_mark_eV": -8.5, "upper_mark_eV": -1.1}, "In 5p": {"electrons_per_atom": 1.7, "centre_eV": -3.64, "lower_mark_eV": -8.3, "upper_mark_eV": -0.6}, "Sn 5s": {"electrons_per_atom": 1.5, "centre_eV": -6.77, "lower_mark_eV": -9.5, "upper_mark_eV": -2.1}, "Sn 5p": {"electrons_per_atom": 2.5, "centre_eV": -3.01, "lower_mark_eV": -6.9, "upper_mark_eV": -0.6}}, "states_at_the_fermi_level_per_eV_per_atom": 0.43, "mean_states_per_eV_per_atom_in_ranges_from_the_fermi_level": {"−1.5 to 0 eV": 0.44, "−0.3 to 0 eV": 0.43, "0 to 0.3 eV": 0.42, "0 to 1.5 eV": 0.44}, "shares_at_the_fermi_level_percent": {"In 5p": 53, "In 5s": 22, "Sn 5p": 16, "Sn 5s": 4, "Au 5d": 2, "the rest": 4}, "states_at_the_fermi_level_per_eV_per_atom_of_its_element": {"Au 5d": 0.073, "In 5s": 0.13, "In 5p": 0.31, "Sn 5s": 0.084, "Sn 5p": 0.37}}, "ground_state": {"method": "r²SCAN", "program": "our DFT code", "energy_above_hull_meV_per_atom": 81, "magnetic_order": "none"}, "notes_on_the_results": {"notes": ["Within 1.5 eV of the Fermi level the density of states, per eV and atom and averaged over about 0.1 eV, is highest (0.53) at +1.25 eV. Within 1.5 eV of the Fermi level it is lowest (0.40) at +0.85 eV."]}, "run_times": {"this_property": ["Our DFT code, r²SCAN single point with density of states (11 atoms, 294 k-points, 1,690-point k-mesh for the density of states): 64 s on 16 vCPUs (AMD EPYC)."]}}